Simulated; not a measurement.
{"formula": "Cs2Al2As2O7", "space_group": "Imm2", "property": "surface energy and band edges", "of": {"face": "(0 1 1)", "terminations": ["As, with 2 O at 0.43 Å beneath it as cut", "Cs, with O at 1.56 Å beneath it as cut"]}, "method": {"name": "r²SCAN on a slab", "program": "dft"}, "notes": ["The cut breaks 13.6 Cs–As (3.86 to 3.96 Å), 13.6 Cs–O (3.05 to 3.35 Å) and 2.7 As–O (1.76 Å) bonds per nm², for the two new faces together.", "The slab's two sides differ, so its energy and stress are their means, and any pair of numbers is in the order of the terminations.", "The slab is bare and stoichiometric. A learned potential (PET-OMat) chose its cut.", "The remaining notes are on the crystal's structure and ground state.", "The gap in r²SCAN is typically 20 to 30% too narrow, by our tests."], "caution": "Some of these results are doubtful; see the notes after them.", "values": {"mean_surface_energy_J_per_m2": null, "ionisation_energy_eV": null, "electron_affinity_eV": null}, "structure": {"cell": {"a": 5.485, "b": 10.058, "c": 8.894}, "sites": [["Cs", "2a", 0, 0, 0], ["Cs", "2b", 0, 0.5, 0.1463], ["Al", "4d", 0, 0.162, 0.406], ["As", "4d", 0, 0.2984, 0.7269], ["O", "2a", 0, 0, 0.3429], ["O", "4d", 0, 0.1608, 0.6049], ["O", "8e", 0.2433, 0.2464, 0.8437]], "relaxed_in": "r²SCAN", "starting_structure": "a calculated one from the Materials Project", "slab": {"atoms": 39, "thickness_A": 20.0, "surface_cell": {"a": 5.48, "b": 7.25, "gamma": 67.8}}}, "ground_state": {"method": "r²SCAN", "program": "dft", "energy_above_hull_meV_per_atom": 0, "magnetic_order": "none"}, "notes_on_the_results": {"notes": ["As cut, the slab has an electric field inside, from a polar cut or from charge that passes between its sides, and it wasn't relaxed. Another termination of this face needn't have one. Such a field tilts a slab's levels, and makes its energy depend on its thickness. So its figures are unreliable, and none is given as a value."], "on_the_method": {"known_error": "None applies, since it gives no value."}}, "run_times": {"this_property": ["The learned potential PET-OMat, first guess at the structure, which DFT may not use (13 atoms): 15 s on 4 vCPUs (AMD EPYC).", "The learned potential PET-OMat, screening and relaxations of candidate slabs, 3 runs (at most 128 atoms): from 2.8 min (1 face) to 19 min (12 faces) on 16 vCPUs (AMD EPYC), summing to 27 min.", "r²SCAN single point, 35 runs: from 13 s (52 atoms, 6 k-points, cell with vacuum) to 9.1 min (130 atoms, 32 k-points, cell with vacuum) on 16 vCPUs (AMD EPYC), summing to 53 min.", "r²SCAN single point, 8 runs: from 10 s (13 atoms, 4×4×4 k-mesh) to 34 s (26 atoms, 40 k-points) on 4 vCPUs (AMD EPYC), summing to 3.3 min.", "r²SCAN relaxation in a fixed cell, 14 runs (cell with vacuum): from 26 s (52 atoms, 6 k-points, 5 steps) to 4.6 min (78 atoms, 20 k-points, 9 steps) on 16 vCPUs (AMD EPYC), summing to 24 min.", "r²SCAN single point with band energies, 6 runs (cell with vacuum): from 55 s (52 atoms, 12 k-points, bands at 22 k-points) to 5.3 min (78 atoms, 48 k-points, bands at 17 k-points) on 16 vCPUs (AMD EPYC), summing to 20 min.", "r²SCAN single point with band energies (13 atoms, 32 k-points, bands at 1 k-point): 10 s on 4 vCPUs (AMD EPYC).", "HSE06 single point with band energies (13 atoms, 32 k-points, bands at 2 k-points): 51 s on 16 vCPUs (Intel Xeon).", "HSE06 single point, 6 runs (cell with vacuum): from 65 s (39 atoms, 6 k-points) to 2.8 min (78 atoms, 4 k-points) on 16 vCPUs (AMD EPYC), summing to 13 min.", "Together these used 37 vCPU-hours.", "These runs were for 9 cuts of its faces together."]}}